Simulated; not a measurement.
{"material": "amorphous Al₀.₉Ca₀.₁O₁.₄₅ on 4H-SiC", "family": "amorphous insulators on GaN and silicon carbide", "design": {"channel": "4H-SiC", "host": "Al", "guest": "Ca", "share": 0.1, "nitrogen": 0}, "what": "one periodic stack of amorphous Al₀.₉Ca₀.₁O₁.₄₅ and 4H-SiC(0001), with two interfaces", "formula": "Al42Ca5C120H24O80Si120", "method": "Quenched from the melt with the learned potential PET-MAD, and partly relaxed in r²SCAN with the channel's inner planes held. The barriers use this stack's line-up, HSE06 edges for the channel, and dielectric-dependent PBE0 edges for the vibrating glass. The channel is two mirrored halves, whose backs are capped with hydrogen and face each other across a gap.", "check_against_measurements": {"summary": "Barriers for holes were compared with 18 photoemission values from three groups, mostly of simple oxides on GaN. A change of insulator within one group's values was 0.63 eV off, against 1.03 eV for predicting no change, but among the metal oxides alone it was hardly better than predicting no change. Barriers for electrons failed the same check (1.6 eV off, no better than no change), and oxynitrides, the interface's own dipole and the other properties are unchecked.", "properties": {"barrier for holes": {"bar": "missed, with an error in a change of 0.63 eV, where 0.5 was allowed and predicting no change gives 1.03", "least_change_taken_as_resolved": "0.65 eV"}}, "failed": {"barrier for electrons": "an error in a change of 1.63 eV, against a bar of 0.50 and 1.60 for predicting no change"}}, "known_limit": "Against 12 measured cases on GaN and SiC, ten of this method's conduction edges were within about 0.8 eV, as often high as low. MgO's was about 3 eV too low, and that of an oxide of Al and Ti 1.5 eV too high. So a change in the barrier for electrons between insulators was no better than predicting none.", "caveats": ["By our own rule, a cell is partly crystallised if its cations' strongest Bragg peak is over half a perfect crystal's. Glassy ones have 0.15 to 0.4 of it, and some lie between.", "The hybrid's gaps of these glasses can miss those of real films by about 2 eV either way. Silica's is 9.9 eV against a measured 8.9 (Afanas'ev and Stesmans, 2000), and MgO's barriers on GaN are 2.3 eV for holes and 0.1 for electrons, against a measured 1.2 and 2.8 (Supardan and colleagues, 2019)."], "against_photoemission": "This very pair wasn't compared. In the check's Al₂O₃ on 4H-SiC, the insulator's conduction edge over the channel's valence edge is 0.82 eV below one group's measured value, and the barrier for holes is 0.71 eV above one group's measured value. This design may miss by another amount.", "quench_ps": 13.8, "partly_crystallised": false, "strongest_bragg_peak_of_the_cations": 0.202, "barriers_ev": {"electrons": 0.301, "holes": 3.641}, "r2scan_gap_at_one_k_point_ev": 2.505, "largest_force_left_ev_angstrom": 0.078, "structure_from_learned_potential": {"lattice_angstrom": [[9.228, 5.328, 0.0], [-9.228, 5.328, 0.0], [0.0, 0.0, 45.117]], "sites_fractional": [["Si", 0.006, 0.5099, 0.6087], ["Si", 0.1663, 0.8387, 0.6081], ["Si", 0.0024, 0.0029, 0.6062], ["Si", 0.1668, 0.3361, 0.6099], ["Si", 0.3314, 0.6707, 0.6086], ["Si", 0.3357, 0.1732, 0.6073], ["Si", 0.4993, 0.5028, 0.6071], ["Si", 0.67, 0.8339, 0.6063], ["Si", 0.5019, 0.0042, 0.6095], ["Si", 0.668, 0.3347, 0.6086], ["Si", 0.8326, 0.6693, 0.6062], ["Si", 0.8335, 0.1678, 0.6087], ["C", 0.1688, 0.6732, 0.5934], ["C", 0.3353, 0.0044, 0.5945], ["C", 0.1676, 0.1708, 0.5938], ["C", 0.3312, 0.5027, 0.5944], ["C", 0.5012, 0.8363, 0.595], ["C", 0.5033, 0.3367, 0.5936], ["C", 0.6658, 0.6668, 0.5923], ["C", 0.8357, 0.0035, 0.5933], ["C", 0.6681, 0.1691, 0.5943], ["C", 0.8346, 0.5015, 0.5947], ["C", 0.0001, 0.8359, 0.5927], ["C", 0.001, 0.3376, 0.5955], ["Si", 0.167, 0.6677, 0.5518], ["Si", 0.3338, 0.0006, 0.5522], ["Si", 0.1668, 0.1677, 0.5518], ["Si", 0.3323, 0.5002, 0.5522], ["Si", 0.4998, 0.8338, 0.5523], ["Si", 0.5008, 0.3337, 0.5517], ["Si", 0.6662, 0.6664, 0.5512], ["Si", 0.8338, 0.0008, 0.5515], ["Si", 0.6667, 0.1671, 0.5522], ["Si", 0.8334, 0.4997, 0.5521], ["Si", 0.0002, 0.8338, 0.5513], ["Si", 0.0004, 0.3342, 0.5526], ["C", 0.1667, 0.5, 0.5378], ["C", 0.3333, 0.8333, 0.5378], ["C", 0.1667, 1.0, 0.5378], ["C", 0.3333, 0.3333, 0.5378], ["C", 0.5, 0.6667, 0.5378], ["C", 0.5, 0.1667, 0.5378], ["C", 0.6667, 0.5, 0.5378], ["C", 0.8333, 0.8333, 0.5378], ["C", 0.6667, 1.0, 0.5378], ["C", 0.8333, 0.3333, 0.5378], ["C", 0.0, 0.6667, 0.5378], ["C", 0.0, 0.1667, 0.5378], ["Si", 0.1667, 0.5, 0.4958], ["Si", 0.3333, 0.8333, 0.4958], ["Si", 0.1667, 1.0, 0.4958], ["Si", 0.3333, 0.3333, 0.4958], ["Si", 0.5, 0.6667, 0.4958], ["Si", 0.5, 0.1667, 0.4958], ["Si", 0.6667, 0.5, 0.4958], ["Si", 0.8333, 0.8333, 0.4958], ["Si", 0.6667, 1.0, 0.4958], ["Si", 0.8333, 0.3333, 0.4958], ["Si", 0.0, 0.6667, 0.4958], ["Si", 0.0, 0.1667, 0.4958], ["C", 0.1667, 0.6667, 0.4818], ["C", 0.3333, 0.0, 0.4818], ["C", 0.1667, 0.1667, 0.4818], ["C", 0.3333, 0.5, 0.4818], ["C", 0.5, 0.8333, 0.4818], ["C", 0.5, 0.3333, 0.4818], ["C", 0.6667, 0.6667, 0.4818], ["C", 0.8333, 0.0, 0.4818], ["C", 0.6667, 0.1667, 0.4818], ["C", 0.8333, 0.5, 0.4818], ["C", 0.0, 0.8333, 0.4818], ["C", 0.0, 0.3333, 0.4818], ["Si", 0.1667, 0.6667, 0.44], ["Si", 0.3333, 0.0, 0.44], ["Si", 0.1667, 0.1667, 0.44], ["Si", 0.3333, 0.5, 0.44], ["Si", 0.5, 0.8333, 0.44], ["Si", 0.5, 0.3333, 0.44], ["Si", 0.6667, 0.6667, 0.44], ["Si", 0.8333, 0.0, 0.44], ["Si", 0.6667, 0.1667, 0.44], ["Si", 0.8333, 0.5, 0.44], ["Si", 0.0, 0.8333, 0.44], ["Si", 0.0, 0.3333, 0.44], ["C", 1.0, 0.5, 0.4261], ["C", 0.1667, 0.8333, 0.4261], ["C", 0.0, 0.0, 0.4261], ["C", 0.1667, 0.3333, 0.4261], ["C", 0.3333, 0.6667, 0.4261], ["C", 0.3333, 0.1667, 0.4261], ["C", 0.5, 0.5, 0.4261], ["C", 0.6667, 0.8333, 0.4261], ["C", 0.5, 1.0, 0.4261], ["C", 0.6667, 0.3333, 0.4261], ["C", 0.8333, 0.6667, 0.4261], ["C", 0.8333, 0.1667, 0.4261], ["Si", 1.0, 0.5, 0.3842], ["Si", 0.1667, 0.8333, 0.3842], ["Si", 0.0, 0.0, 0.3842], ["Si", 0.1667, 0.3333, 0.3842], ["Si", 0.3333, 0.6667, 0.3842], ["Si", 0.3333, 0.1667, 0.3842], ["Si", 0.5, 0.5, 0.3842], ["Si", 0.6667, 0.8333, 0.3842], ["Si", 0.5, 1.0, 0.3842], ["Si", 0.6667, 0.3333, 0.3842], ["Si", 0.8333, 0.6667, 0.3842], ["Si", 0.8333, 0.1667, 0.3842], ["C", 0.1667, 0.6667, 0.3702], ["C", 0.3333, 0.0, 0.3702], ["C", 0.1667, 0.1667, 0.3702], ["C", 0.3333, 0.5, 0.3702], ["C", 0.5, 0.8333, 0.3702], ["C", 0.5, 0.3333, 0.3702], ["C", 0.6667, 0.6667, 0.3702], ["C", 0.8333, 0.0, 0.3702], ["C", 0.6667, 0.1667, 0.3702], ["C", 0.8333, 0.5, 0.3702], ["C", 0.0, 0.8333, 0.3702], ["C", 0.0, 0.3333, 0.3702], ["H", 0.1667, 0.6667, 0.3465], ["H", 0.3333, 0.0, 0.3465], ["H", 0.1667, 0.1667, 0.3465], ["H", 0.3333, 0.5, 0.3465], ["H", 0.5, 0.8333, 0.3465], ["H", 0.5, 0.3333, 0.3465], ["H", 0.6667, 0.6667, 0.3465], ["H", 0.8333, 0.0, 0.3465], ["H", 0.6667, 0.1667, 0.3465], ["H", 0.8333, 0.5, 0.3465], ["H", 0.0, 0.8333, 0.3465], ["H", 0.0, 0.3333, 0.3465], ["Si", 0.0079, 0.5098, 0.9992], ["Si", 0.1725, 0.8408, 0.0002], ["Si", 0.9971, 0.0023, 0.998], ["Si", 0.1687, 0.3412, 0.9986], ["Si", 0.3401, 0.6734, 0.0013], ["Si", 0.3357, 0.1731, 0.0019], ["Si", 0.5014, 0.5052, 0.9998], ["Si", 0.6672, 0.8357, 0.9989], ["Si", 0.4982, 0.005, 0.9993], ["Si", 0.6659, 0.3341, 0.0013], ["Si", 0.834, 0.6647, 0.9999], ["Si", 0.8326, 0.1718, 0.0008], ["C", 0.171, 0.6738, 0.0142], ["C", 0.3339, 0.0047, 0.0149], ["C", 0.1642, 0.1704, 0.0124], ["C", 0.3348, 0.5027, 0.0143], ["C", 0.5045, 0.8405, 0.0137], ["C", 0.5023, 0.3397, 0.0146], ["C", 0.6689, 0.6705, 0.0133], ["C", 0.8337, 0.0032, 0.0133], ["C", 0.6655, 0.1685, 0.0143], ["C", 0.8368, 0.5008, 0.014], ["C", 0.0011, 0.8366, 0.0122], ["C", 0.0022, 0.3397, 0.0128], ["Si", 0.1672, 0.6679, 0.0559], ["Si", 0.3334, 0.0003, 0.0562], ["Si", 0.1655, 0.1673, 0.0552], ["Si", 0.3335, 0.5, 0.0559], ["Si", 0.5012, 0.8349, 0.0556], ["Si", 0.5005, 0.3348, 0.0562], ["Si", 0.6669, 0.6674, 0.0555], ["Si", 0.8333, 0.0002, 0.0555], ["Si", 0.6662, 0.1666, 0.056], ["Si", 0.8343, 0.5, 0.0558], ["Si", 0.0002, 0.8343, 0.0552], ["Si", 0.0007, 0.3348, 0.0554], ["C", 0.1667, 0.5, 0.0696], ["C", 0.3333, 0.8333, 0.0696], ["C", 0.1667, 1.0, 0.0696], ["C", 0.3333, 0.3333, 0.0696], ["C", 0.5, 0.6667, 0.0696], ["C", 0.5, 0.1667, 0.0696], ["C", 0.6667, 0.5, 0.0696], ["C", 0.8333, 0.8333, 0.0696], ["C", 0.6667, 1.0, 0.0696], ["C", 0.8333, 0.3333, 0.0696], ["C", 0.0, 0.6667, 0.0696], ["C", 0.0, 0.1667, 0.0696], ["Si", 0.1667, 0.5, 0.1116], ["Si", 0.3333, 0.8333, 0.1116], ["Si", 0.1667, 1.0, 0.1116], ["Si", 0.3333, 0.3333, 0.1116], ["Si", 0.5, 0.6667, 0.1116], ["Si", 0.5, 0.1667, 0.1116], ["Si", 0.6667, 0.5, 0.1116], ["Si", 0.8333, 0.8333, 0.1116], ["Si", 0.6667, 1.0, 0.1116], ["Si", 0.8333, 0.3333, 0.1116], ["Si", 0.0, 0.6667, 0.1116], ["Si", 0.0, 0.1667, 0.1116], ["C", 0.1667, 0.6667, 0.1256], ["C", 0.3333, 0.0, 0.1256], ["C", 0.1667, 0.1667, 0.1256], ["C", 0.3333, 0.5, 0.1256], ["C", 0.5, 0.8333, 0.1256], ["C", 0.5, 0.3333, 0.1256], ["C", 0.6667, 0.6667, 0.1256], ["C", 0.8333, 0.0, 0.1256], ["C", 0.6667, 0.1667, 0.1256], ["C", 0.8333, 0.5, 0.1256], ["C", 0.0, 0.8333, 0.1256], ["C", 0.0, 0.3333, 0.1256], ["Si", 0.1667, 0.6667, 0.1674], ["Si", 0.3333, 0.0, 0.1674], ["Si", 0.1667, 0.1667, 0.1674], ["Si", 0.3333, 0.5, 0.1674], ["Si", 0.5, 0.8333, 0.1674], ["Si", 0.5, 0.3333, 0.1674], ["Si", 0.6667, 0.6667, 0.1674], ["Si", 0.8333, 0.0, 0.1674], ["Si", 0.6667, 0.1667, 0.1674], ["Si", 0.8333, 0.5, 0.1674], ["Si", 0.0, 0.8333, 0.1674], ["Si", 0.0, 0.3333, 0.1674], ["C", 1.0, 0.5, 0.1813], ["C", 0.1667, 0.8333, 0.1813], ["C", 0.0, 0.0, 0.1813], ["C", 0.1667, 0.3333, 0.1813], ["C", 0.3333, 0.6667, 0.1813], ["C", 0.3333, 0.1667, 0.1813], ["C", 0.5, 0.5, 0.1813], ["C", 0.6667, 0.8333, 0.1813], ["C", 0.5, 1.0, 0.1813], ["C", 0.6667, 0.3333, 0.1813], ["C", 0.8333, 0.6667, 0.1813], ["C", 0.8333, 0.1667, 0.1813], ["Si", 1.0, 0.5, 0.2232], ["Si", 0.1667, 0.8333, 0.2232], ["Si", 0.0, 0.0, 0.2232], ["Si", 0.1667, 0.3333, 0.2232], ["Si", 0.3333, 0.6667, 0.2232], ["Si", 0.3333, 0.1667, 0.2232], ["Si", 0.5, 0.5, 0.2232], ["Si", 0.6667, 0.8333, 0.2232], ["Si", 0.5, 1.0, 0.2232], ["Si", 0.6667, 0.3333, 0.2232], ["Si", 0.8333, 0.6667, 0.2232], ["Si", 0.8333, 0.1667, 0.2232], ["C", 0.1667, 0.6667, 0.2372], ["C", 0.3333, 0.0, 0.2372], ["C", 0.1667, 0.1667, 0.2372], ["C", 0.3333, 0.5, 0.2372], ["C", 0.5, 0.8333, 0.2372], ["C", 0.5, 0.3333, 0.2372], ["C", 0.6667, 0.6667, 0.2372], ["C", 0.8333, 0.0, 0.2372], ["C", 0.6667, 0.1667, 0.2372], ["C", 0.8333, 0.5, 0.2372], ["C", 0.0, 0.8333, 0.2372], ["C", 0.0, 0.3333, 0.2372], ["H", 0.1667, 0.6667, 0.2609], ["H", 0.3333, 0.0, 0.2609], ["H", 0.1667, 0.1667, 0.2609], ["H", 0.3333, 0.5, 0.2609], ["H", 0.5, 0.8333, 0.2609], ["H", 0.5, 0.3333, 0.2609], ["H", 0.6667, 0.6667, 0.2609], ["H", 0.8333, 0.0, 0.2609], ["H", 0.6667, 0.1667, 0.2609], ["H", 0.8333, 0.5, 0.2609], ["H", 0.0, 0.8333, 0.2609], ["H", 0.0, 0.3333, 0.2609], ["Al", 0.2152, 0.5337, 0.9439], ["O", 0.3169, 0.9105, 0.7572], ["O", 0.2154, 0.6177, 0.7465], ["O", 0.8976, 0.7181, 0.7978], ["O", 0.1752, 0.3623, 0.9618], ["O", 0.5429, 0.0368, 0.8187], ["Al", 0.6003, 0.5386, 0.726], ["Al", 0.6021, 0.1598, 0.67], ["O", 0.1993, 0.0453, 0.9199], ["Al", 0.0287, 0.846, 0.8229], ["Al", 0.356, 0.199, 0.7136], ["O", 0.3226, 0.4287, 0.7739], ["Ca", 0.3192, 0.3046, 0.9292], ["Al", 0.3103, 0.7908, 0.7275], ["O", 0.4911, 0.1529, 0.9178], ["O", 0.1042, 0.4957, 0.8169], ["O", 0.7317, 0.4788, 0.7738], ["Al", 0.297, 0.5076, 0.7397], ["Al", 0.6025, 0.7291, 0.7657], ["O", 0.8212, 0.1651, 0.9645], ["Al", 0.6984, 0.9373, 0.8924], ["O", 0.7844, 0.9071, 0.691], ["Al", 0.7156, 0.1265, 0.8389], ["Al", 0.1883, 0.6713, 0.831], ["Al", 0.2951, 0.1536, 0.8254], ["Ca", 0.3309, 0.4933, 0.8204], ["O", 0.7777, 0.4029, 0.917], ["Al", 0.8916, 0.8951, 0.7217], ["O", 0.4537, 0.2701, 0.803], ["O", 0.9071, 0.2042, 0.8414], ["O", 0.0052, 0.9996, 0.6438], ["Al", 0.6485, 0.0158, 0.7324], ["O", 0.6808, 0.4795, 0.8386], ["O", 0.3411, 0.176, 0.9662], ["O", 0.7137, 0.0766, 0.9165], ["Al", 0.1497, 0.3568, 0.6914], ["O", 0.1617, 0.3197, 0.6466], ["Al", 0.1934, 0.9738, 0.7641], ["O", 0.5097, 0.0152, 0.6457], ["O", 0.7636, 0.2911, 0.81], ["O", 0.3472, 0.7943, 0.8101], ["O", 0.025, 0.4465, 0.6948], ["O", 0.6898, 0.8282, 0.642], ["O", 0.483, 0.0172, 0.9636], ["O", 0.7498, 0.7171, 0.7429], ["O", 0.7131, 0.1297, 0.6979], ["O", 0.1968, 0.6582, 0.917], ["Al", 0.4627, 0.87, 0.8431], ["Al", 0.5399, 0.6412, 0.9319], ["Al", 0.0108, 0.9291, 0.9239], ["O", 0.5947, 0.6376, 0.7984], ["Ca", 0.8282, 0.577, 0.8815], ["O", 0.2717, 0.1492, 0.7508], ["Al", 0.1692, 0.1556, 0.6654], ["O", 0.8454, 0.0385, 0.7397], ["Al", 0.7305, 0.3095, 0.7707], ["O", 0.1245, 0.3422, 0.7333], ["O", 0.5473, 0.7769, 0.9058], ["O", 0.9963, 0.2007, 0.7918], ["O", 0.0429, 0.538, 0.9622], ["O", 0.6326, 0.5232, 0.6899], ["O", 0.4088, 0.9121, 0.878], ["O", 0.5837, 0.8808, 0.7685], ["O", 0.9834, 0.7537, 0.9158], ["Al", 0.9529, 0.331, 0.8094], ["O", 0.3302, 0.6682, 0.8564], ["O", 0.5025, 0.2218, 0.6908], ["Al", 0.8925, 0.6818, 0.7582], ["O", 0.345, 0.5338, 0.9168], ["O", 0.8355, 0.6805, 0.6423], ["O", 0.3492, 0.6718, 0.9657], ["O", 0.0253, 0.1644, 0.6891], ["Al", 0.7154, 0.5739, 0.8052], ["O", 0.8347, 0.6404, 0.9643], ["Al", 0.4901, 0.3659, 0.6674], ["O", 0.972, 0.9966, 0.9609], ["Al", 0.4722, 0.9489, 0.7833], ["O", 0.9377, 0.5895, 0.7328], ["O", 0.4888, 0.8727, 0.7149], ["O", 0.4952, 0.4985, 0.6429], ["Al", 0.7137, 0.4933, 0.9413], ["O", 0.6441, 0.5687, 0.9154], ["O", 0.502, 0.361, 0.7387], ["Al", 0.0304, 0.493, 0.733], ["O", 0.1595, 0.8457, 0.6437], ["O", 0.6518, 0.2132, 0.8633], ["O", 0.6608, 0.3288, 0.6464], ["O", 0.2027, 0.2456, 0.833], ["O", 0.6603, 0.3301, 0.9647], ["O", 0.1852, 0.852, 0.9626], ["Al", 0.0142, 0.1301, 0.8278], ["O", 0.4915, 0.6176, 0.7358], ["Al", 0.3582, 0.7066, 0.8955], ["Al", 0.1738, 0.6012, 0.6716], ["Ca", 0.8513, 0.535, 0.6783], ["O", 0.6566, 0.9463, 0.8548], ["O", 0.8581, 0.9482, 0.9104], ["O", 0.9689, 0.9565, 0.8377], ["Ca", 0.5113, 0.7176, 0.6776], ["O", 0.408, 0.1743, 0.855], ["O", 0.3217, 0.6721, 0.645], ["O", 0.0179, 0.878, 0.7492], ["Al", 0.3923, 0.3138, 0.7696], ["O", 0.2878, 0.5461, 0.6959], ["O", 0.2098, 0.045, 0.6935], ["O", 0.5075, 0.5102, 0.9633], ["O", 0.0736, 0.7333, 0.8432], ["O", 0.6721, 0.8376, 0.9618], ["O", 0.1912, 0.989, 0.8041], ["Al", 0.8461, 0.8337, 0.6607], ["O", 0.8225, 0.1572, 0.6448], ["O", 0.1955, 0.7545, 0.6958], ["O", 0.9093, 0.3439, 0.7592], ["O", 0.3343, 0.1952, 0.6435], ["O", 0.0236, 0.5366, 0.6447], ["O", 0.3123, 0.3129, 0.6912], ["Al", 0.0779, 0.6961, 0.9385], ["Al", 0.6801, 0.217, 0.9327], ["Al", 0.8068, 0.0119, 0.9444], ["O", 0.6116, 0.1273, 0.759], ["Al", 0.9739, 0.2111, 0.7536], ["O", 0.9493, 0.8102, 0.6914], ["Al", 0.3398, 0.0382, 0.9437], ["Al", 0.5882, 0.2886, 0.834], ["Al", 0.8413, 0.0936, 0.6793], ["Al", 0.4775, 0.0997, 0.8809], ["Al", 0.1344, 0.8687, 0.6806]]}, "structure_after_r2scan": {"lattice_angstrom": [[9.228, 5.328, 0.0], [-9.228, 5.328, 0.0], [0.0, 0.0, 45.117]], "sites_fractional": [["Si", 0.0052, 0.505, 0.6084], ["Si", 0.1655, 0.8338, 0.6077], ["Si", 0.0008, 0.9975, 0.6058], ["Si", 0.1657, 0.3305, 0.6097], ["Si", 0.3307, 0.6656, 0.6082], ["Si", 0.3343, 0.1678, 0.6066], ["Si", 0.4983, 0.4978, 0.607], ["Si", 0.6695, 0.8301, 0.6062], ["Si", 0.5003, 0.9989, 0.6088], ["Si", 0.6657, 0.3297, 0.6079], ["Si", 0.8315, 0.664, 0.6058], ["Si", 0.8316, 0.1634, 0.6086], ["C", 0.168, 0.669, 0.5933], ["C", 0.334, 0.9999, 0.5942], ["C", 0.1663, 0.1661, 0.5936], ["C", 0.3306, 0.4981, 0.5944], ["C", 0.5005, 0.8319, 0.5948], ["C", 0.5017, 0.3325, 0.5933], ["C", 0.6647, 0.6628, 0.5922], ["C", 0.8348, 0.0002, 0.5933], ["C", 0.6669, 0.1651, 0.5941], ["C", 0.8335, 0.4969, 0.5945], ["C", 0.999, 0.8314, 0.5926], ["C", 1.0, 0.3331, 0.5956], ["Si", 0.167, 0.6671, 0.5518], ["Si", 0.3336, 0.9998, 0.5521], ["Si", 0.1664, 0.1668, 0.5517], ["Si", 0.3322, 0.4994, 0.5522], ["Si", 0.4997, 0.8329, 0.5522], ["Si", 0.5007, 0.3331, 0.5516], ["Si", 0.6659, 0.6657, 0.5512], ["Si", 0.8337, 0.0003, 0.5516], ["Si", 0.6666, 0.1664, 0.552], ["Si", 0.8332, 0.4989, 0.552], ["Si", 1.0, 0.833, 0.5512], ["Si", 0.0002, 0.3334, 0.5526], ["C", 0.1667, 0.5, 0.5378], ["C", 0.3333, 0.8333, 0.5378], ["C", 0.1667, 1.0, 0.5378], ["C", 0.3333, 0.3333, 0.5378], ["C", 0.5, 0.6667, 0.5378], ["C", 0.5, 0.1667, 0.5378], ["C", 0.6667, 0.5, 0.5378], ["C", 0.8333, 0.8333, 0.5378], ["C", 0.6667, 1.0, 0.5378], ["C", 0.8333, 0.3333, 0.5378], ["C", 0.0, 0.6667, 0.5378], ["C", 0.0, 0.1667, 0.5378], ["Si", 0.1667, 0.5, 0.4958], ["Si", 0.3333, 0.8333, 0.4958], ["Si", 0.1667, 1.0, 0.4958], ["Si", 0.3333, 0.3333, 0.4958], ["Si", 0.5, 0.6667, 0.4958], ["Si", 0.5, 0.1667, 0.4958], ["Si", 0.6667, 0.5, 0.4958], ["Si", 0.8333, 0.8333, 0.4958], ["Si", 0.6667, 1.0, 0.4958], ["Si", 0.8333, 0.3333, 0.4958], ["Si", 0.0, 0.6667, 0.4958], ["Si", 0.0, 0.1667, 0.4958], ["C", 0.1667, 0.6667, 0.4818], ["C", 0.3333, 0.0, 0.4818], ["C", 0.1667, 0.1667, 0.4818], ["C", 0.3333, 0.5, 0.4818], ["C", 0.5, 0.8333, 0.4818], ["C", 0.5, 0.3333, 0.4818], ["C", 0.6667, 0.6667, 0.4818], ["C", 0.8333, 0.0, 0.4818], ["C", 0.6667, 0.1667, 0.4818], ["C", 0.8333, 0.5, 0.4818], ["C", 0.0, 0.8333, 0.4818], ["C", 0.0, 0.3333, 0.4818], ["Si", 0.1667, 0.6667, 0.44], ["Si", 0.3333, 0.0, 0.44], ["Si", 0.1667, 0.1667, 0.44], ["Si", 0.3333, 0.5, 0.44], ["Si", 0.5, 0.8333, 0.44], ["Si", 0.5, 0.3333, 0.44], ["Si", 0.6667, 0.6667, 0.44], ["Si", 0.8333, 0.0, 0.44], ["Si", 0.6667, 0.1667, 0.44], ["Si", 0.8333, 0.5, 0.44], ["Si", 0.0, 0.8333, 0.44], ["Si", 0.0, 0.3333, 0.44], ["C", 1.0, 0.5, 0.4261], ["C", 0.1667, 0.8333, 0.4261], ["C", 0.0, 0.0, 0.4261], ["C", 0.1667, 0.3333, 0.4261], ["C", 0.3333, 0.6667, 0.4261], ["C", 0.3333, 0.1667, 0.4261], ["C", 0.5, 0.5, 0.4261], ["C", 0.6667, 0.8333, 0.4261], ["C", 0.5, 1.0, 0.4261], ["C", 0.6667, 0.3333, 0.4261], ["C", 0.8333, 0.6667, 0.4261], ["C", 0.8333, 0.1667, 0.4261], ["Si", 1.0, 0.5, 0.3842], ["Si", 0.1667, 0.8333, 0.3842], ["Si", 0.0, 0.0, 0.3842], ["Si", 0.1667, 0.3333, 0.3842], ["Si", 0.3333, 0.6667, 0.3842], ["Si", 0.3333, 0.1667, 0.3842], ["Si", 0.5, 0.5, 0.3842], ["Si", 0.6667, 0.8333, 0.3842], ["Si", 0.5, 1.0, 0.3842], ["Si", 0.6667, 0.3333, 0.3842], ["Si", 0.8333, 0.6667, 0.3842], ["Si", 0.8333, 0.1667, 0.3842], ["C", 0.1667, 0.6667, 0.3702], ["C", 0.3333, 0.0, 0.3702], ["C", 0.1667, 0.1667, 0.3702], ["C", 0.3333, 0.5, 0.3702], ["C", 0.5, 0.8333, 0.3702], ["C", 0.5, 0.3333, 0.3702], ["C", 0.6667, 0.6667, 0.3702], ["C", 0.8333, 0.0, 0.3702], ["C", 0.6667, 0.1667, 0.3702], ["C", 0.8333, 0.5, 0.3702], ["C", 0.0, 0.8333, 0.3702], ["C", 0.0, 0.3333, 0.3702], ["H", 0.1667, 0.6667, 0.3465], ["H", 0.3333, 0.0, 0.3465], ["H", 0.1667, 0.1667, 0.3465], ["H", 0.3333, 0.5, 0.3465], ["H", 0.5, 0.8333, 0.3465], ["H", 0.5, 0.3333, 0.3465], ["H", 0.6667, 0.6667, 0.3465], ["H", 0.8333, 0.0, 0.3465], ["H", 0.6667, 0.1667, 0.3465], ["H", 0.8333, 0.5, 0.3465], ["H", 0.0, 0.8333, 0.3465], ["H", 0.0, 0.3333, 0.3465], ["Si", 0.005, 0.5056, 0.9993], ["Si", 0.1705, 0.8363, 0.0001], ["Si", 0.9955, 0.9988, 0.998], ["Si", 0.1662, 0.3368, 0.999], ["Si", 0.3376, 0.6694, 0.0009], ["Si", 0.334, 0.1692, 0.0016], ["Si", 0.4985, 0.5014, 0.9997], ["Si", 0.666, 0.8332, 0.9992], ["Si", 0.4984, 0.0025, 0.9996], ["Si", 0.6635, 0.3304, 0.0016], ["Si", 0.8294, 0.6597, 0.9993], ["Si", 0.8303, 0.1683, 0.0005], ["C", 0.1691, 0.6701, 0.0141], ["C", 0.3325, 0.0011, 0.0146], ["C", 0.1633, 0.167, 0.0124], ["C", 0.3326, 0.4997, 0.0143], ["C", 0.502, 0.8369, 0.0135], ["C", 0.4998, 0.3362, 0.0145], ["C", 0.6665, 0.6671, 0.0133], ["C", 0.833, 0.0013, 0.0134], ["C", 0.6649, 0.1659, 0.0146], ["C", 0.8345, 0.4978, 0.0139], ["C", 0.9987, 0.8323, 0.0116], ["C", 0.9996, 0.3358, 0.0128], ["Si", 0.167, 0.6673, 0.0558], ["Si", 0.3332, 0.9996, 0.0561], ["Si", 0.1653, 0.1667, 0.0552], ["Si", 0.3332, 0.4995, 0.0558], ["Si", 0.5006, 0.8342, 0.0555], ["Si", 0.5, 0.3342, 0.0561], ["Si", 0.6664, 0.6666, 0.0554], ["Si", 0.8333, 0.0, 0.0554], ["Si", 0.6661, 0.1661, 0.0561], ["Si", 0.8339, 0.4994, 0.0558], ["Si", 0.9996, 0.8332, 0.055], ["Si", 1.0, 0.3341, 0.0554], ["C", 0.1667, 0.5, 0.0696], ["C", 0.3333, 0.8333, 0.0696], ["C", 0.1667, 1.0, 0.0696], ["C", 0.3333, 0.3333, 0.0696], ["C", 0.5, 0.6667, 0.0696], ["C", 0.5, 0.1667, 0.0696], ["C", 0.6667, 0.5, 0.0696], ["C", 0.8333, 0.8333, 0.0696], ["C", 0.6667, 1.0, 0.0696], ["C", 0.8333, 0.3333, 0.0696], ["C", 0.0, 0.6667, 0.0696], ["C", 0.0, 0.1667, 0.0696], ["Si", 0.1667, 0.5, 0.1116], ["Si", 0.3333, 0.8333, 0.1116], ["Si", 0.1667, 1.0, 0.1116], ["Si", 0.3333, 0.3333, 0.1116], ["Si", 0.5, 0.6667, 0.1116], ["Si", 0.5, 0.1667, 0.1116], ["Si", 0.6667, 0.5, 0.1116], ["Si", 0.8333, 0.8333, 0.1116], ["Si", 0.6667, 1.0, 0.1116], ["Si", 0.8333, 0.3333, 0.1116], ["Si", 0.0, 0.6667, 0.1116], ["Si", 0.0, 0.1667, 0.1116], ["C", 0.1667, 0.6667, 0.1256], ["C", 0.3333, 0.0, 0.1256], ["C", 0.1667, 0.1667, 0.1256], ["C", 0.3333, 0.5, 0.1256], ["C", 0.5, 0.8333, 0.1256], ["C", 0.5, 0.3333, 0.1256], ["C", 0.6667, 0.6667, 0.1256], ["C", 0.8333, 0.0, 0.1256], ["C", 0.6667, 0.1667, 0.1256], ["C", 0.8333, 0.5, 0.1256], ["C", 0.0, 0.8333, 0.1256], ["C", 0.0, 0.3333, 0.1256], ["Si", 0.1667, 0.6667, 0.1674], ["Si", 0.3333, 0.0, 0.1674], ["Si", 0.1667, 0.1667, 0.1674], ["Si", 0.3333, 0.5, 0.1674], ["Si", 0.5, 0.8333, 0.1674], ["Si", 0.5, 0.3333, 0.1674], ["Si", 0.6667, 0.6667, 0.1674], ["Si", 0.8333, 0.0, 0.1674], ["Si", 0.6667, 0.1667, 0.1674], ["Si", 0.8333, 0.5, 0.1674], ["Si", 0.0, 0.8333, 0.1674], ["Si", 0.0, 0.3333, 0.1674], ["C", 1.0, 0.5, 0.1813], ["C", 0.1667, 0.8333, 0.1813], ["C", 0.0, 0.0, 0.1813], ["C", 0.1667, 0.3333, 0.1813], ["C", 0.3333, 0.6667, 0.1813], ["C", 0.3333, 0.1667, 0.1813], ["C", 0.5, 0.5, 0.1813], ["C", 0.6667, 0.8333, 0.1813], ["C", 0.5, 1.0, 0.1813], ["C", 0.6667, 0.3333, 0.1813], ["C", 0.8333, 0.6667, 0.1813], ["C", 0.8333, 0.1667, 0.1813], ["Si", 1.0, 0.5, 0.2232], ["Si", 0.1667, 0.8333, 0.2232], ["Si", 0.0, 0.0, 0.2232], ["Si", 0.1667, 0.3333, 0.2232], ["Si", 0.3333, 0.6667, 0.2232], ["Si", 0.3333, 0.1667, 0.2232], ["Si", 0.5, 0.5, 0.2232], ["Si", 0.6667, 0.8333, 0.2232], ["Si", 0.5, 1.0, 0.2232], ["Si", 0.6667, 0.3333, 0.2232], ["Si", 0.8333, 0.6667, 0.2232], ["Si", 0.8333, 0.1667, 0.2232], ["C", 0.1667, 0.6667, 0.2372], ["C", 0.3333, 0.0, 0.2372], ["C", 0.1667, 0.1667, 0.2372], ["C", 0.3333, 0.5, 0.2372], ["C", 0.5, 0.8333, 0.2372], ["C", 0.5, 0.3333, 0.2372], ["C", 0.6667, 0.6667, 0.2372], ["C", 0.8333, 0.0, 0.2372], ["C", 0.6667, 0.1667, 0.2372], ["C", 0.8333, 0.5, 0.2372], ["C", 0.0, 0.8333, 0.2372], ["C", 0.0, 0.3333, 0.2372], ["H", 0.1667, 0.6667, 0.2609], ["H", 0.3333, 0.0, 0.2609], ["H", 0.1667, 0.1667, 0.2609], ["H", 0.3333, 0.5, 0.2609], ["H", 0.5, 0.8333, 0.2609], ["H", 0.5, 0.3333, 0.2609], ["H", 0.6667, 0.6667, 0.2609], ["H", 0.8333, 0.0, 0.2609], ["H", 0.6667, 0.1667, 0.2609], ["H", 0.8333, 0.5, 0.2609], ["H", 0.0, 0.8333, 0.2609], ["H", 0.0, 0.3333, 0.2609], ["Al", 0.2093, 0.5229, 0.9442], ["O", 0.3133, 0.8821, 0.7569], ["O", 0.2084, 0.5916, 0.7461], ["O", 0.8927, 0.688, 0.7969], ["O", 0.1681, 0.3529, 0.9622], ["O", 0.5406, 0.0079, 0.8181], ["Al", 0.5946, 0.5153, 0.7253], ["Al", 0.604, 0.1467, 0.6694], ["O", 0.1921, 0.0305, 0.9198], ["Al", 0.0239, 0.8154, 0.822], ["Al", 0.354, 0.181, 0.7128], ["O", 0.3156, 0.399, 0.7743], ["Ca", 0.2963, 0.2828, 0.9298], ["Al", 0.307, 0.7639, 0.7267], ["O", 0.4842, 0.1334, 0.9173], ["O", 0.1033, 0.4652, 0.8175], ["O", 0.7256, 0.446, 0.7738], ["Al", 0.2908, 0.4811, 0.7405], ["Al", 0.5977, 0.7005, 0.7659], ["O", 0.8141, 0.1589, 0.9639], ["Al", 0.6913, 0.9161, 0.8932], ["O", 0.7828, 0.8899, 0.691], ["Al", 0.7117, 0.0978, 0.8387], ["Al", 0.1864, 0.6426, 0.8306], ["Al", 0.2896, 0.1216, 0.825], ["Ca", 0.3293, 0.4631, 0.8208], ["O", 0.7713, 0.3797, 0.9177], ["Al", 0.8879, 0.874, 0.7216], ["O", 0.4487, 0.2399, 0.8027], ["O", 0.9028, 0.173, 0.8413], ["O", 0.0035, 0.9904, 0.6434], ["Al", 0.6444, 0.9889, 0.7317], ["O", 0.6766, 0.4489, 0.8384], ["O", 0.3371, 0.1669, 0.9658], ["O", 0.7041, 0.0558, 0.9167], ["Al", 0.1466, 0.3408, 0.6905], ["O", 0.1601, 0.3101, 0.6464], ["Al", 0.191, 0.9472, 0.7633], ["O", 0.5073, 0.0064, 0.6448], ["O", 0.7626, 0.2606, 0.8095], ["O", 0.3451, 0.765, 0.8096], ["O", 0.022, 0.4265, 0.6939], ["O", 0.6918, 0.8239, 0.6418], ["O", 0.4903, 0.0198, 0.9635], ["O", 0.7445, 0.6914, 0.7426], ["O", 0.7078, 0.1075, 0.6977], ["O", 0.1917, 0.6445, 0.9165], ["Al", 0.4593, 0.8426, 0.8427], ["Al", 0.5268, 0.6105, 0.93], ["Al", 0.0038, 0.9136, 0.9244], ["O", 0.5901, 0.6059, 0.7981], ["Ca", 0.8183, 0.545, 0.8815], ["O", 0.271, 0.1233, 0.7503], ["Al", 0.1678, 0.142, 0.665], ["O", 0.8431, 0.0138, 0.7397], ["Al", 0.7275, 0.2796, 0.7704], ["O", 0.1222, 0.3187, 0.7326], ["O", 0.5407, 0.7535, 0.906], ["O", 0.991, 0.1741, 0.7913], ["O", 0.038, 0.5313, 0.9622], ["O", 0.6293, 0.5051, 0.6893], ["O", 0.4053, 0.8866, 0.8778], ["O", 0.5802, 0.8523, 0.7682], ["O", 0.9776, 0.7385, 0.9158], ["Al", 0.9507, 0.3016, 0.8102], ["O", 0.3272, 0.6433, 0.8565], ["O", 0.5009, 0.2045, 0.6901], ["Al", 0.8878, 0.6574, 0.7574], ["O", 0.3332, 0.5134, 0.9165], ["O", 0.8324, 0.6704, 0.6419], ["O", 0.3427, 0.6636, 0.9653], ["O", 0.0212, 0.1487, 0.688], ["Al", 0.7112, 0.5422, 0.8048], ["O", 0.8226, 0.6293, 0.9638], ["Al", 0.4902, 0.3494, 0.666], ["O", 0.9717, 0.9925, 0.9608], ["Al", 0.4694, 0.9209, 0.7826], ["O", 0.9299, 0.5641, 0.7319], ["O", 0.4856, 0.8463, 0.7145], ["O", 0.4939, 0.4886, 0.6429], ["Al", 0.7107, 0.4761, 0.9411], ["O", 0.633, 0.5401, 0.9143], ["O", 0.4963, 0.3387, 0.738], ["Al", 0.0238, 0.4692, 0.7321], ["O", 0.1584, 0.8381, 0.6433], ["O", 0.6475, 0.1851, 0.8627], ["O", 0.6538, 0.3194, 0.6458], ["O", 0.1965, 0.2129, 0.8319], ["O", 0.6538, 0.32, 0.9652], ["O", 0.1862, 0.8449, 0.9622], ["Al", 0.0081, 0.0986, 0.8268], ["O", 0.4842, 0.59, 0.7363], ["Al", 0.3527, 0.6909, 0.8952], ["Al", 0.1722, 0.5853, 0.671], ["Ca", 0.8497, 0.523, 0.6773], ["O", 0.6515, 0.9185, 0.8552], ["O", 0.8541, 0.9345, 0.9107], ["O", 0.9617, 0.9245, 0.8362], ["Ca", 0.508, 0.6905, 0.6759], ["O", 0.4029, 0.1433, 0.8544], ["O", 0.3203, 0.6615, 0.6446], ["O", 0.014, 0.8534, 0.7488], ["Al", 0.3895, 0.2873, 0.7694], ["O", 0.284, 0.5298, 0.6951], ["O", 0.2072, 0.0294, 0.6928], ["O", 0.4983, 0.5004, 0.9632], ["O", 0.0709, 0.7043, 0.8421], ["O", 0.6736, 0.8383, 0.9627], ["O", 0.1871, 0.9585, 0.8034], ["Al", 0.8467, 0.8232, 0.6604], ["O", 0.8158, 0.1499, 0.645], ["O", 0.1918, 0.7364, 0.6955], ["O", 0.9038, 0.3168, 0.7572], ["O", 0.3332, 0.1869, 0.6428], ["O", 0.0223, 0.5283, 0.6445], ["O", 0.3101, 0.2964, 0.6908], ["Al", 0.078, 0.6875, 0.9382], ["Al", 0.6685, 0.1919, 0.9355], ["Al", 0.804, 0.0031, 0.9447], ["O", 0.6069, 0.0981, 0.7587], ["Al", 0.9714, 0.1876, 0.7529], ["O", 0.9481, 0.7943, 0.691], ["Al", 0.3358, 0.0286, 0.9436], ["Al", 0.5816, 0.2585, 0.8338], ["Al", 0.8371, 0.0761, 0.6782], ["Al", 0.4751, 0.0752, 0.8811], ["Al", 0.1335, 0.8532, 0.6803]]}, "definitions": "The barrier for holes is the channel's valence edge less the insulator's, and that for electrons is the insulator's conduction edge less the channel's. By our own rule, the glass's valence edge passes over one filled level for every 20 anions, which in oxides usually puts it 0.2 to 0.7 eV under the highest, and with nitrogen can put it further. Its conduction edge passes over up to as many empty levels that are spread over fewer than ten atoms.", "run_times": ["r²SCAN and HSE06 on the channel's crystal (8 atoms): 8 s on 16 vCPUs (Intel Xeon).", "melt, quench and vibrations of the glass with PET-MAD, 6 runs (125 atoms): 3,064 to 3,245 s each on 4 vCPUs (AMD EPYC).", "r²SCAN relaxation of the glass in the DFT code, 6 runs (125 atoms): 121 to 544 s each on 16 vCPUs (AMD EPYC).", "levels of the glass in the DFT code, once with HSE06 and twice with dielectric-dependent PBE0, 6 runs (125 atoms): 179 to 250 s each on 16 vCPUs (AMD EPYC).", "melt and quench of the insulator on the channel with PET-MAD, 10 runs (295 atoms): 1,305 to 1,521 s each on 16 vCPUs (AMD EPYC).", "r²SCAN relaxation of the stack in the DFT code, 10 runs (391 atoms): 175 to 639 s each on 16 vCPUs (AMD EPYC, Intel Xeon)."]}